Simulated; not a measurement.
{"formula": "YCu3Rh4O12", "space_group": "Im-3", "property": "Bader charges", "method": {"name": "r²SCAN+U (U = 3 eV on Cu), with Bader's analysis of the density", "program": "our DFT code", "known_error": "In our tests on over 100 crystals, our DFT code's and VASP's mean charges of an element differed by 0.01 e in the median, and by about 0.3 e at most, in perchlorates, where our DFT code's match a calculation with all the electrons."}, "notes": ["A Bader charge is not an oxidation state: in a salt it's usually smaller, and in an alloy it also counts how the atoms share the space.", "Our own script averages the atoms' charges, and gives any maximum of the density on a bond between two like atoms of a non-metal or metalloid to those atoms.", "Electrons between the atoms, as in an electride, count as an atom's unless the density has a maximum there.", "The remaining notes are on the crystal's structure and ground state.", "r²SCAN+U can choose the wrong magnetic order, or give one to a crystal that really has none."], "caution": "The crystal's structure or ground state is in some doubt; see the notes after the results.", "structure": {"cell": {"a": 7.438}, "sites": [["Y", "2a", 0, 0, 0], ["Cu", "6b", 0, 0.5, 0.5], ["Rh", "8c", 0.25, 0.25, 0.25], ["O", "24g", 0, 0.1702, 0.3014]], "relaxed_in": "r²SCAN+U (U = 3 eV on Cu)", "starting_structure": "a calculated one from the Alexandria database"}, "values": {"mean_charges_e": {"Y": 2.26, "Cu": 1.2, "Rh": 1.6, "O": -1.02}, "mean_basin_volumes_Å3": {"Y": 12.0, "Cu": 9.8, "Rh": 10.7, "O": 10.1}}, "ground_state": {"method": "r²SCAN+U", "program": "our DFT code", "energy_above_hull_meV_per_atom": 44, "magnetic_order": "ferromagnetic", "kind_of_order_is_decided_in_this_method": false}, "notes_on_the_results": {"notes": ["The remaining notes are on the crystal's structure and ground state.", "The magnetic order is undecided, since the lowest states are too close to rank with confidence.", "The Rh ions lie on a symmetry axis and, by a rough count from the net moment, may have their d level partly filled, and no run started from a Jahn–Teller distortion that alternates from ion to ion. So r²SCAN+U could have missed a gap that needs such a distortion, or an order of the orbitals or charges.", "The ground state's Fermi level lies about 0.6 eV below a gap of about 0.5 eV, with 3 holes between them for every 20 atoms.", "The crystal comes out as a metal with its U, which suits insulators: a U favours moments, and an order of charges or orbitals that would open a gap can be missed.", "The ground state leaves out spin–orbit coupling, which is strong on Rh, and can change or remove the moments, and with them the order and any gap."]}, "run_times": {"this_property": ["Our DFT code, r²SCAN+U single point with Bader charges (20 atoms, 8×8×8 k-mesh, spin-polarised): 52 s on 16 vCPUs (Intel Xeon)."]}}